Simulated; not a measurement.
{"material": "Cmcm ScSi(010) on Pm-3m PrMg(110)", "family": "joints between two conductors", "design": {"substrate": "PrMg", "film": "ScSi", "fit": 1}, "method": "One abrupt interface between two stoichiometric slabs in vacuum, at 0 K, with the film strained to the substrate. Indices are on the axes of each space group's standard setting. Each crystal was relaxed beforehand in r²SCAN+rVV10 in VASP. The learned potential PET-MAD ranked its faces and endings, and with D3 chose the arrangement, and but for magnetic metals and some other magnets set the film's thinning and inner displacements and each slab's far face, which DFT holds as they are. r²SCAN+rVV10 in our DFT code (PAW, 480 eV, dipole correction) relaxed up to 6 Å on each side of the interface, and the same atoms of each slab alone, for up to three pairs of endings. The values are those of the pair with the highest work of separation less the cost of its two cuts, which is the potential's less what the bare slabs gain in DFT.", "check_against_measurements": {"summary": "The works were compared with published values for 30 pairs. The 6 pairs of solid elements, whose values rest on estimated surface energies, were 0.27 J/m² off (root mean square), but the 24 of a metal on a carbide, nitride or boride, mostly measured as liquid drops and then raised by 28% (the median by which the solid metals' calculated surface energies exceed their liquids' measured surface tensions), were 1.3 J/m² too high on average, and their differences hardly beat predicting none (1.15 against 1.26 J/m²). The work functions of 41 faces, nearly all of elements, were 0.31 eV off, and 0.11 eV too low on average. Works between other compounds, and the distance, are unchecked. About a fifth of the library was added after this comparison: most of its magnets, ordered alloys and semimetals, every crystal of over 24 atoms, and those with Pr, Nd or a noble gas.", "properties": {"work of separation": {"bar": "missed, with an error in a change of 1.18 J/m², against a bar of 0.45 and 1.44 for predicting no change", "least_change_taken_as_resolved": "1.45 J/m²"}, "contact potential": {"bar": "missed, with an error in a change of 0.41 eV, against a bar of 0.30 and 0.82 for predicting no change", "least_change_taken_as_resolved": "0.45 eV"}}}, "warnings": ["The 4f electrons of Pr are held in the core, as for a trivalent atom, by pslibrary's PAW files with an added f projector that was set by agreement with VASP.", "Nothing tests how far the two crystals would react in time, or whether this interface could be grown. Other faces, endings or oxygen contents can give very different values."], "substrate": {"formula": "PrMg", "space_group": "Pm-3m", "lattice_lengths_A": [3.909, 3.909, 3.909], "face": "(110)", "cells_in_the_ending": 1, "outer_planes_before_relaxing": "PrMg, PrMg at 2.8 Å", "on_the_relaxed_bare_face": "each element's outermost atom lies at a depth of 0.0 Å for Mg and 0.2 Å for Pr", "bare_work_function_eV": 3.52}, "film": {"formula": "ScSi", "space_group": "Cmcm", "lattice_lengths_A": [3.986, 9.885, 3.663], "face": "(010)", "cells_in_the_ending": 1, "outer_planes_before_relaxing": "Sc, Si at 0.6 Å, Si at 2.2 Å, Sc at 2.8 Å", "on_the_relaxed_bare_face": "each element's outermost atom lies at a depth of 0.0 Å for Sc and 0.4 Å for Si", "note": "The lattice lengths are the unstrained crystal's, and the bare levels the strained film's.", "bare_work_function_eV": 2.63}, "fit": "3 cells of ScSi(010) on 2 of PrMg(110), with [100] along [001], in 43.2 Å² and 56 atoms; the film is strained by +0.6% and −1.9% in the plane and +0.5% along its normal", "values": {"work_of_separation_J_per_m2": 1.62, "shortest_distance_across_A": 3.05, "contact_potential_eV": -0.89}, "standard_errors": {}, "definitions": {"work_of_separation_J_per_m2": "The energy to part the interface into two relaxed slabs, with the film still strained.", "shortest_distance_across_A": "The shortest distance between an atom of the substrate and one of the film.", "contact_potential_eV": "The film's work function less the substrate's, on the bare faces that join."}, "search": ["the learned potential PET-MAD, with D3's dispersion, relaxed 32 placings, and has a work of separation of 1.85 J/m² for this one", "PrMg ends, before relaxing and in one cell of its face, in PrMg, PrMg at 2.8 Å", "ScSi ends, before relaxing and in one cell of its face, in Sc, Si at 0.6 Å, Si at 2.2 Å, Sc at 2.8 Å", "the potential has no spin, and was given La in place of Pr"], "other_endings": [], "bonding": "shortest distance across 3.05 Å (Sc–Mg, the film's atom first); contacts within 1.17 times their covalent radii and 0.7 Å of both atoms' shortest: Sc–Mg 6.9 per nm² at 3.05–3.34 Å, Si–Pr 4.6 per nm² at 3.21–3.22 Å, Sc–Pr 9.3 per nm² at 3.45 Å", "structure": {"cell_A": [[3.909, 0.0, 0.0], [0.0, 11.058, 0.0], [0.0, 0.0, 40.32]], "symbols": "Pr Mg Pr Mg Pr Mg Pr Mg Pr Mg Pr Mg Pr Mg Pr Mg Pr Mg Pr Mg Sc Si Si Sc Sc Si Si Sc Sc Si Si Sc Sc Si Si Sc Sc Si Si Sc Sc Si Si Sc Sc Si Si Sc Sc Si Si Sc Sc Si Si Sc", "substrate_atoms": 20, "positions_from_the_learned_potential_A": [[3.91, 11.05, 6.96], [1.95, 2.76, 6.97], [3.91, 2.77, 9.7], [1.96, 0.0, 9.67], [0.0, 0.0, 12.5], [1.95, 2.76, 12.5], [3.9, 2.73, 15.13], [1.95, 11.05, 15.46], [0.0, 0.17, 18.35], [1.96, 2.77, 17.72], [3.91, 5.52, 6.96], [1.95, 8.29, 6.97], [3.91, 8.3, 9.7], [1.96, 5.53, 9.67], [0.0, 5.53, 12.5], [1.95, 8.29, 12.5], [3.9, 8.27, 15.31], [1.96, 5.46, 15.45], [0.0, 5.34, 18.35], [1.95, 8.29, 18.23], [1.96, 0.92, 33.36], [0.0, 2.76, 32.88], [0.0, 0.92, 31.3], [1.96, 2.76, 30.69], [0.0, 0.91, 28.55], [1.96, 2.76, 27.95], [1.96, 0.92, 26.36], [0.0, 2.76, 25.76], [1.96, 0.91, 23.62], [0.0, 2.76, 22.98], [0.01, 0.91, 21.43], [1.96, 2.76, 20.79], [1.96, 4.6, 33.36], [0.0, 6.45, 32.88], [0.0, 4.6, 31.3], [1.96, 6.44, 30.69], [0.0, 4.6, 28.55], [1.96, 6.44, 27.95], [1.96, 4.6, 26.36], [0.0, 6.44, 25.76], [1.96, 4.6, 23.62], [0.0, 6.45, 23.02], [0.0, 4.61, 21.43], [1.96, 6.44, 20.94], [1.96, 8.29, 33.36], [0.0, 10.13, 32.88], [0.0, 8.29, 31.3], [1.96, 10.13, 30.69], [0.0, 8.29, 28.55], [1.96, 10.13, 27.95], [1.96, 8.29, 26.36], [0.0, 10.13, 25.76], [1.96, 8.29, 23.59], [0.0, 10.12, 23.02], [0.0, 8.29, 21.32], [1.96, 10.14, 20.94]], "relaxed_positions_A": [[3.91, 11.05, 6.96], [1.95, 2.76, 6.97], [3.91, 2.77, 9.7], [1.96, 0.0, 9.67], [0.0, 0.0, 12.5], [1.95, 2.76, 12.5], [3.91, 2.75, 15.15], [1.96, 11.07, 15.39], [0.0, 0.1, 18.29], [1.96, 2.76, 17.79], [3.91, 5.52, 6.96], [1.95, 8.29, 6.97], [3.91, 8.3, 9.7], [1.96, 5.53, 9.67], [0.0, 5.53, 12.5], [1.95, 8.29, 12.5], [3.91, 8.28, 15.25], [1.96, 5.49, 15.39], [0.0, 5.42, 18.29], [1.96, 8.29, 18.17], [1.96, 0.92, 33.39], [0.01, 2.76, 32.91], [0.0, 0.92, 31.32], [1.96, 2.76, 30.71], [0.0, 0.92, 28.57], [1.96, 2.76, 27.97], [1.96, 0.92, 26.38], [0.0, 2.76, 25.78], [1.96, 0.92, 23.61], [0.0, 2.76, 22.97], [0.0, 0.91, 21.4], [1.96, 2.76, 20.84], [1.96, 4.61, 33.39], [0.01, 6.45, 32.91], [0.0, 4.61, 31.32], [1.96, 6.45, 30.71], [0.0, 4.6, 28.57], [1.96, 6.45, 27.97], [1.96, 4.6, 26.38], [0.0, 6.45, 25.78], [1.96, 4.6, 23.6], [0.0, 6.44, 23.04], [0.0, 4.62, 21.4], [1.96, 6.43, 20.95], [1.96, 8.29, 33.39], [0.01, 10.14, 32.91], [0.0, 8.29, 31.32], [1.96, 10.13, 30.71], [0.0, 8.29, 28.57], [1.96, 10.13, 27.97], [1.96, 8.29, 26.38], [0.0, 10.13, 25.78], [1.96, 8.29, 23.58], [0.0, 10.14, 23.04], [0.0, 8.29, 21.36], [1.96, 10.15, 20.95]], "largest_force_eV_per_A": 0.011}, "run_times": ["structure search with the learned potential PET-MAD and D3 (56 atoms): 79 s on 16 vCPUs (AMD EPYC).", "r²SCAN+rVV10 relaxation of a slab in our DFT code, 3 runs (20 to 56 atoms): 37 to 102 s each on 16 vCPUs (Intel Xeon).", "r²SCAN+rVV10 single point of a slab in our DFT code, 3 runs (20 to 56 atoms): 27 to 163 s each on 16 vCPUs (Intel Xeon)."]}